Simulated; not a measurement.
{"formula": "CoPa2ZrS5", "space_group": "Cmc2_1", "property": "plasma frequency and Fermi velocity", "method": {"name": "r²SCAN", "program": "The DFT code and BoltzTraP2 26.3.1", "known_error": "In our tests on 28 metals, its plasma frequencies missed the measured ones by 13% in the median and were mostly too high, most of all in the magnets Fe and FeSn, at 1.7 and 2.6 times the measured."}, "notes": ["BoltzTraP2 interpolated the bands from 481 irreducible k-points. The sums over the Fermi surface are at 300 K, without spin–orbit coupling. The plasma frequency is Drude's, unscreened. All electrons are taken to have one mean free path λ, which isn't calculated. Correlations that make electrons heavier are left out.", "In reality an actinide's 5f bands are much changed by spin–orbit coupling and by correlation, which are left out, so these figures are only a rough guide wherever those bands reach the Fermi level.", "These are the figures of the magnetic order that is given, and can change much with that order.", "The remaining notes are on the crystal's structure and ground state.", "Few compounds of Pa have been made, so a missing competing phase is likelier than usual.", "A partly filled 5f shell has several states in r²SCAN, and a calculation can end in one that is up to 0.1 eV per atom above the lowest, with another gap and another ranking of the magnetic orders. In our tests, r²SCAN's volumes for metals with moments on uranium, plutonium or americium ran from 6% too small to 15% too large.", "The ground state's moments on protactinium are the spins alone, without the orbital moments that spin–orbit coupling brings. The real moments on protactinium, and their order, may be quite different, and in many such metals they vanish.", "DFT can miss strong correlation in the 5f bands of protactinium, so the real states at the Fermi level may be quite different.", "r²SCAN can give a metal moments that are too large, or that the real one lacks, and can choose the wrong order.", "r²SCAN puts the magnetic metals Cr, Fe and Co too low in energy beside many of their compounds, so this crystal's energy above the hull may be too high."], "caution": "The crystal's structure or ground state is in some doubt; see the notes after the results.", "structure": {"cell": {"a": 3.638, "b": 16, "c": 11.545}, "sites": [["Co", "4a", 0, 0.0582, 0], ["Pa", "4a", 0, 0.3809, 0.2858], ["Pa", "4a", 0, 0.3914, 0.9316], ["Zr", "4a", 0, 0.3279, 0.6026], ["S", "4a", 0, 0.0037, 0.3352], ["S", "4a", 0, 0.1612, 0.605], ["S", "4a", 0, 0.1881, 0.9468], ["S", "4a", 0, 0.1948, 0.2679], ["S", "4a", 0, 0.4859, 0.5986]], "relaxed_in": "r²SCAN", "starting_structure": "a calculated one from the Alexandria database"}, "values": {"plasma_frequency_eV": 1.51, "rms_fermi_velocity_1e5_m_per_s": 2.16, "resistivity_times_mean_free_path_1e-16_ohm_m2": 52.7, "lowest_plasma_frequency_eV": 0.46, "highest_plasma_frequency_eV": 2.41, "resistivity_times_mean_free_path_along_best_axis_1e-16_ohm_m2": 22.1, "resistivity_times_mean_free_path_along_worst_axis_1e-16_ohm_m2": 354}, "ground_state": {"method": "r²SCAN", "program": "dft", "energy_above_hull_meV_per_atom": 59, "magnetic_order": "antiferromagnetic", "kind_of_order_is_decided_in_this_method": false}, "notes_on_the_results": {"notes": ["The plasma frequency is 2.41 eV along a, 0.88 along c and 0.46 along b, with a root mean square of 1.51. On their own k-mesh, these sums have 0.35 states per eV and atom at the Fermi level.", "The resistivity times λ is 22.1 × 10⁻¹⁶ Ω m² along a, 114 along c and 354 along b, with a harmonic mean of 52.7.", "The remaining notes are on the crystal's structure and ground state.", "The magnetic order is undecided, since the lowest states are too close to rank with confidence."]}, "run_times": {"this_property": ["r²SCAN single point with band energies, 5 runs (18 atoms, 375 k-points, spin-polarised): from 2.3 min (bands at 69 k-points) to 4.3 min (bands at 320 k-points) on 16 vCPUs (Intel Xeon), summing to 18 min.", "BoltzTraP2, band interpolation and Boltzmann transport, 3 runs (18 atoms): from 5 s (22 bands, 69 irreducible k-points) to 6 s (24 bands, 481 irreducible k-points) on 4 vCPUs, summing to 16 s.", "Together these used 4.7 vCPU-hours."]}}